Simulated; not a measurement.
{"formula": "BaSrGe3", "space_group": "Cmmm", "property": "orbital make-up of the electronic states", "method": {"name": "r²SCAN, with Löwdin's projections of the states", "program": "our DFT code", "known_error": "In our tests on 61 crystals, our DFT code and VASP agreed within 0.05 eV on a centre and 1 point on a share nine times in ten, but another choice of orbitals often changes a share by 10 to 60% of itself, and typically moves a centre by 0.1 eV, or by 0.3 for an early metal's d and 0.7 for a metal's p."}, "notes": ["Our DFT code projects the states on free atoms' orbitals, made orthogonal by Löwdin's method, and our own script averages over energy, so counts and shares are approximate.", "A shell's centre is the mean energy of the middle 80% of its filled states, over all its element's atoms, and its marks are the means around their 10% and 90% points. Its count includes its share of the bonds, so a formally empty shell has one too.", "Energies are from the Fermi level, and states are counted down to −17 eV. A shell may have gaps between its marks, so its centre is a mean and needn't be a level. Weight in a distant band can pull a mark far out, and the centre too.", "Densities of states are of both spins, and are converged to about 5%, except beside narrow peaks and in dips. Those at the Fermi level are averaged over about 0.1 eV, so beside a steep edge they take in its tail.", "The rest of the states lies in shells that aren't named, such as most elements' outer s, or in no orbital, as between the atoms. Most metals' empty p shells aren't projected on, so their neighbours' counts and shares take in part of that weight.", "The empty d shells of Ba and Sr are projected on for the shares, and not for the counts.", "The d shells of Ba and Sr are wide enough to take in part of the neighbours' states, so their weight at the Fermi level can be too high.", "These states are calculated without spin–orbit coupling, which would split Ba 5p."], "values": {"filled_shells": {"Ba 5p": {"electrons_per_atom": 6.0, "centre_eV": -13.26, "lower_mark_eV": -13.8, "upper_mark_eV": -11.8}, "Ge 4s": {"electrons_per_atom": 1.6, "centre_eV": -7.63, "lower_mark_eV": -9.8, "upper_mark_eV": -3.6}, "Ge 4p": {"electrons_per_atom": 3.3, "centre_eV": -1.72, "lower_mark_eV": -6.2, "upper_mark_eV": -0.5}}, "states_at_the_fermi_level_per_eV_per_atom": 0.23, "mean_states_per_eV_per_atom_in_ranges_from_the_fermi_level": {"−1.5 to 0 eV": 0.87, "−0.3 to 0 eV": 0.32, "0 to 0.3 eV": 0.18, "0 to 1.5 eV": 0.31}, "shares_at_the_fermi_level_percent": {"Ge 4p": 64, "Ba 5d": 17, "Sr 4d": 8, "Ge 4s": 7, "the rest": 4}, "states_at_the_fermi_level_per_eV_per_atom_of_its_element": {"Ba 5d": 0.19, "Sr 4d": 0.091, "Ge 4s": 0.028, "Ge 4p": 0.24}}, "structure": {"cell": {"a": 9.097, "b": 15.071, "c": 4.525}, "sites": [["Ba", "2a", 0, 0, 0], ["Ba", "2b", 0.5, 0, 0], ["Sr", "4e", 0.25, 0.25, 0], ["Ge", "4j", 0, 0.1688, 0.5], ["Ge", "8q", 0.239, 0.0843, 0.5]], "relaxed_in": "r²SCAN", "starting_structure": "a calculated one from the Alexandria database"}, "ground_state": {"method": "r²SCAN", "program": "our DFT code", "energy_above_hull_meV_per_atom": 91, "magnetic_order": "none"}, "notes_on_the_results": {"notes": ["Within 1.5 eV of the Fermi level the density of states, per eV and atom and averaged over about 0.1 eV, is highest (1.32) at −0.60 eV. It stays above half of that from −1.53 to −0.38 eV, which reaches beyond those 1.5 eV. Within 1.5 eV of the Fermi level it is lowest (0.17) at +0.15 eV.", "The remaining notes are on the crystal's structure and ground state.", "Another structure of this formula, one from Alexandria in space group Cmcm, lies 37 meV per atom below the crystal."]}, "run_times": {"this_property": ["Our DFT code, r²SCAN single point with density of states, 2 runs (10 atoms, 200 k-points, 1,215-point k-mesh for the density of states): 26 to 30 s each on 16 vCPUs.", "Of these, the runs added for the analysis of the shells (methods run: r²SCAN) used 8.0 vCPU-minutes.", "Of these, the runs added for the analysis of the Fermi level (methods run: r²SCAN) used 6.9 vCPU-minutes.", "A calculation may also rest on runs that weren't added for it."]}}